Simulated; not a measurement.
{"formula": "Ba2NdUO6", "space_group": "C2/m", "property": "refractive index and optical absorption", "method": {"name": "r²SCAN+U by independent particles, moved to HSE06's gap, without excitons, local fields, phonons or spin–orbit coupling", "program": "our DFT code", "known_error": "We have no test on magnets or with 4f electrons held in the core, and in our tests on 54 other crystals with direct gaps over 1.2 eV, it missed the refractive index measured below the gap by 3% on average."}, "notes": ["Spin–orbit coupling, which is left out, splits a partly filled f shell, and may change the gap and this spectrum markedly.", "The onsets share the error of HSE06's gap. We have no test on such magnets, and in our tests on four magnetic dioxides of actinides HSE06 missed the measured gap by 0.3 eV on average.", "The remaining notes are on the crystal's structure and ground state.", "Nd is calculated as trivalent, with its 4f electrons held in the core, so their moment and levels are left out. Its PAW file is pslibrary's, regenerated with an added f projector that was set by agreement with VASP.", "The ground state's moments on uranium are the spins alone, without the orbital moments that spin–orbit coupling brings. The real moments on uranium, and their order, may be quite different, or they may vanish.", "The ground state's band edges weren't searched for again with spin–orbit coupling, so its gap with that may be too wide. VASP's runs for spin–orbit coupling didn't start from the ground state's filling of the orbitals, and with a U they may have ended in others.", "In our tests on UO₂, CeO₂ and CeF₃, the gap in r²SCAN+U was about 1 to 3 eV too narrow (against the measured gaps in Chen and Kaltsoyannis, J. Phys. Chem. C 126, 11426, 2022; Lukens et al., Chemical Science, 2023; and Itoh et al., Journal of Luminescence, 2009).", "With spin–orbit coupling a gap in r²SCAN+U is usually too narrow, so it needn't be nearer the real one than the gap without.", "The ground state's values with spin–orbit coupling are our DFT code's without it, plus the changes that VASP finds in r²SCAN+U, since our DFT code can't add it with our PAW files that hold 4f electrons in the core.", "r²SCAN+U can choose the wrong magnetic order, or give one to a crystal that really has none."], "caution": "The crystal's structure or ground state is in some doubt; see the notes after the results.", "values": {"refractive_index_at_long_wavelengths": 1.98, "electronic_permittivity": 3.94, "refractive_index_at_589_nm": 2.02, "refractive_index_at_589_nm_by_polarisation": {"along b": 2.01, "nearly perpendicular to the bc plane": 2.02, "at 4° from c": 2.04}, "birefringence_at_long_wavelengths": 0.024, "birefringence_at_589_nm": 0.026, "abbe_number": 37, "onset_of_direct_absorption_at_1_per_μm_eV": 5.47, "onset_above_band_gap_eV": 1.57, "onset_of_direct_absorption_at_10_per_μm_eV": 5.69, "direct_absorption_at_589_nm_per_μm": 0, "efficiency_of_an_ideal_solar_cell_0.5_μm_thick_by_direct_absorption_percent": 0.0}, "structure": {"cell": {"a": 10.79, "b": 6.247, "c": 6.302, "beta": 125.38}, "sites": [["Ba", "4i", 0.249, 0, 0.7378], ["Nd", "2a", 0, 0, 0], ["U", "2d", 0, 0.5, 0.5], ["O", "4i", 0.2629, 0, 0.1746], ["O", "8j", 0.0499, 0.2594, 0.3127]], "relaxed_in": "r²SCAN+U (U = 1 eV on uranium)", "starting_structure": "a calculated one from the Open Quantum Materials Database"}, "ground_state": {"method": "r²SCAN+U", "program": "our DFT code", "energy_above_hull_meV_per_atom": 0, "magnetic_order_without_4f_moments": "antiferromagnetic", "kind_of_order_is_decided_in_this_method": false}, "notes_on_the_results": {"notes": ["Every transition is moved up by 1.20 eV, which makes the least direct gap 3.91 eV, as in HSE06. That is also its band gap, to within 0.02 eV.", "The transition across r²SCAN+U's least direct gap is forbidden or nearly so: its Kane energy 2|p|²/m is under 0.01 eV. The first transition at that point whose mean Kane energy is 1 eV or more lies 1.87 eV higher.", "Direct absorption that is under 1 per μm, but can still matter in a thick piece, begins at the least direct gap of 3.91 eV.", "The polarisations' onsets lie close together: their spread, from where one reaches 1 per μm to where all do, is 0.03 eV.", "Up to 11 eV, the mean ε₂, smoothed by 0.1 eV, has peaks of 3.6 at 6.2 eV and 7.2 at 8.4 eV.", "In a magnet one shift for all transitions is crude, and those within an ion's own shell, which colour many such crystals, are missing. With uranium, spin–orbit coupling could lower the edge by anything from almost nothing to about 1.2 eV, and no value from this spectrum is corrected for that. If p, d or f levels of uranium form a band edge, spin–orbit coupling mixes them, which can brighten a weak or forbidden transition, though not one that parity forbids. The 4f electrons of Nd are held in the core, so every transition from or to them is missing, and the real crystal can absorb light below these onsets. r²SCAN+U misplaces the f levels of uranium, so the transitions from or to them are unreliable.", "The remaining notes are on the crystal's structure and ground state.", "Learned potentials relaxed some other structures of this formula and put them higher, and DFT didn't calculate them, so one may still be lower.", "The magnetic order is undecided, since the lowest states are too close to rank with confidence.", "The gap depends on the order: in r²SCAN+U and on the same k-points, another state, with a net moment of 1.0 μB per formula unit, has a gap that is 0.08 eV narrower."]}, "run_times": {"this_property": ["Our DFT code, HSE06 single point with band energies, 2 runs (20 atoms, 24 k-points, bands at 4 k-points, spin-polarised): 3.6 to 7.2 min each on 16 vCPUs.", "Our DFT code, PBEsol+U single point, 2 runs (20 atoms, 9 k-points, spin-polarised): 19 to 23 s each on 4 vCPUs (Intel Xeon).", "Our DFT code, PBEsol+U search for the lowest filling of the orbitals (20 atoms, 9 k-points, spin-polarised, light settings): 40 s on 4 vCPUs (Intel Xeon).", "Our DFT code, r²SCAN+U single point with independent-particle optics, 2 runs (20 atoms, 108 k-points, spin-polarised): 47 s (1 k-point for the optics, 89 empty bands) and 14 min (124 empty bands, k·p interpolation between the k-points) on 16 vCPUs.", "Together these used 6.8 vCPU-hours."]}}